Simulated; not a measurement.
{"formula": "LiAlSiO4·H2O", "space_group": "Pna2_1", "property": "surface energy and band edges", "of": {"face": "(0 1 0)", "termination": "OH, with AlO at 0.30 Å beneath it as cut"}, "method": {"name": "r²SCAN on a slab", "program": "dft"}, "notes": ["The cut breaks 3.9 Al–O (1.77 Å) and 3.9 Si–O (1.64 Å) bonds per nm², besides 3.9 H···O (1.96 Å) hydrogen bonds, for the two new faces together.", "The slab is bare and stoichiometric. A learned potential (PET-OMat) chose its cut and starting positions, from which r²SCAN relaxed it.", "The remaining notes are on the crystal's structure and ground state.", "The gap in r²SCAN is typically 20 to 30% too narrow, by our tests."], "caution": "Some of these results are doubtful; see the notes after them.", "structure": {"cell": {"a": 10.466, "b": 8.123, "c": 4.961}, "sites": [["Li", "4a", 0.1908, 0.1859, 0], ["Al", "4a", 0.1548, 0.5853, 0.0062], ["H", "4a", 0.0188, 0.9529, 0.6235], ["H", "4a", 0.0254, 0.8307, 0.3738], ["Si", "4a", 0.1441, 0.3752, 0.5073], ["O", "4a", 0.0234, 0.0816, -0.0418], ["O", "4a", 0.0041, 0.6662, 0.0691], ["O", "4a", 0.1725, 0.399, 0.1866], ["O", "4a", 0.1839, 0.5449, 0.6639], ["O", "4a", 0.2306, 0.2247, 0.6223]], "relaxed_in": "r²SCAN", "starting_structure": "a calculated one from the Materials Project", "slab": {"atoms": 80, "thickness_A": 16.2, "surface_cell": {"a": 4.96, "b": 10.47, "gamma": 90.0}}}, "values": {"surface_energy_J_per_m2": null, "ionisation_energy_eV": null, "electron_affinity_eV": null}, "ground_state": {"method": "r²SCAN", "program": "dft", "energy_above_hull_meV_per_atom": 5, "magnetic_order": "none"}, "notes_on_the_results": {"notes": ["More than 3.5 Å below the face, neighbouring atoms move 0.5 Å against each other as the slab relaxes, so it may no longer be a piece of this crystal. So its figures are unreliable, and none is given as a value."], "on_the_method": {"known_error": "None applies, since it gives no value."}}, "run_times": {"this_property": ["The learned potential PET-OMat, first guess at the structure, which DFT may not use (40 atoms): 14 s on 4 vCPUs (AMD EPYC).", "The learned potential PET-OMat, screening and relaxations of candidate slabs, 4 runs: from 3.9 min (at most 128 atoms, 1 face) to 19 min (at most 128 atoms, 10 faces) on 16 vCPUs, summing to 41 min.", "r²SCAN relaxation in a fixed cell, 4 runs (cell with vacuum): from 21 s (40 atoms, 8 k-points, 10 steps) to 52 s (120 atoms, 4 k-points, 13 steps) on 16 vCPUs, summing to 2.1 min.", "r²SCAN single point, 5 runs: from 13 s (40 atoms, 60 k-points) to 42 s (120 atoms, 10 k-points, cell with vacuum) on 16 vCPUs, summing to 1.9 min.", "r²SCAN single point, 3 runs (40 atoms): from 22 s (6 k-points, cell with vacuum) to 26 s (45 k-points) on 4 vCPUs (Intel Xeon), summing to 71 s.", "r²SCAN single point with band energies (80 atoms, 15 k-points, bands at 22 k-points, cell with vacuum): 2.4 min on 16 vCPUs (Intel Xeon).", "r²SCAN single point with band energies, 2 runs (40 atoms, bands at 1 k-point): 19 s (18 k-points) and 23 s (30 k-points) on 4 vCPUs (Intel Xeon).", "HSE06 single point with band energies (40 atoms, 18 k-points, bands at 1 k-point): 23 s on 16 vCPUs (AMD EPYC).", "HSE06 single point (40 atoms, 6 k-points, cell with vacuum): 33 s on 16 vCPUs (Intel Xeon).", "Together these used 13 vCPU-hours.", "These runs were for 3 cuts of its faces together."]}}